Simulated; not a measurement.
{"formula": "Y4Ni3Ag", "space_group": "Pmm2", "property": "orbital make-up of the electronic states", "method": {"name": "r²SCAN, with Löwdin's projections of the states", "program": "our DFT code", "known_error": "In our tests on 61 crystals, our DFT code and VASP agreed within 0.05 eV on a centre and 1 point on a share nine times in ten, but another choice of orbitals often changes a share by 10 to 60% of itself, and typically moves a centre by 0.1 eV, or by 0.3 for an early metal's d and 0.7 for a metal's p."}, "notes": ["Our DFT code projects the states on free atoms' orbitals, made orthogonal by Löwdin's method, and our own script averages over energy, so counts and shares are approximate.", "A shell's centre is the mean energy of the middle 80% of its filled states, over all its element's atoms, and its marks are the means around their 10% and 90% points. Its count includes its share of the bonds, so a formally empty shell has one too.", "Energies are from the Fermi level, and states are counted down to −12 eV, or −17 for Y 4d. A shell may have gaps between its marks, so its centre is a mean and needn't be a level. Weight in a distant band can pull a mark far out, and the centre too.", "Densities of states are of both spins, and are converged to about 5%, except beside narrow peaks and in dips. Those at the Fermi level are averaged over about 0.1 eV, so beside a steep edge they take in its tail.", "The rest of the states lies in shells that aren't named, such as most elements' outer s, or in no orbital, as between the atoms. Most metals' empty p shells aren't projected on, so their neighbours' counts and shares take in part of that weight.", "The d shell of Y is wide enough to take in part of the neighbours' states, so its weight in the filled states and at the Fermi level can be too high."], "values": {"filled_shells": {"Y 4d": {"electrons_per_atom": 2.1, "centre_eV": -1.84, "lower_mark_eV": -4.0, "upper_mark_eV": -0.3}, "Ni 3d": {"electrons_per_atom": 8.9, "centre_eV": -1.69, "lower_mark_eV": -2.4, "upper_mark_eV": -1.0}, "Ag 4d": {"electrons_per_atom": 9.7, "centre_eV": -5.73, "lower_mark_eV": -5.9, "upper_mark_eV": -5.3}}, "states_at_the_fermi_level_per_eV_per_atom": 0.71, "mean_states_per_eV_per_atom_in_ranges_from_the_fermi_level": {"−1.5 to 0 eV": 1.26, "−0.3 to 0 eV": 0.72, "0 to 0.3 eV": 0.66, "0 to 1.5 eV": 0.88}, "shares_at_the_fermi_level_percent": {"Y 4d": 59, "Ni 3d": 17, "Ag 4d": 1, "the rest": 23}, "states_at_the_fermi_level_per_eV_per_atom_of_its_element": {"Y 4d": 0.84, "Ni 3d": 0.33, "Ag 4d": 0.042}}, "structure": {"cell": {"a": 3.757, "b": 4.4, "c": 10.232}, "sites": [["Y", "1a", 0, 0, 0], ["Y", "1b", 0, 0.5, 0.2981], ["Y", "1c", 0.5, 0, 0.508], ["Y", "1d", 0.5, 0.5, 0.7705], ["Ni", "1a", 0, 0, 0.7138], ["Ni", "1b", 0, 0.5, 0.573], ["Ni", "1c", 0.5, 0, 0.2244], ["Ag", "1d", 0.5, 0.5, 0.0714]], "relaxed_in": "r²SCAN", "starting_structure": "a calculated one from the Alexandria database"}, "ground_state": {"method": "r²SCAN", "program": "our DFT code", "energy_above_hull_meV_per_atom": 35, "magnetic_order": "none"}, "notes_on_the_results": {"notes": ["Within 1.5 eV of the Fermi level the density of states, per eV and atom and averaged over about 0.1 eV, is highest (2.88) at the lower end of that range. Within 1.5 eV of the Fermi level it is lowest (0.42) at −0.90 eV."]}, "run_times": {"this_property": ["Our DFT code, r²SCAN single point with density of states (8 atoms, 320 k-points, 1,890-point k-mesh for the density of states): 41 s on 16 vCPUs (AMD EPYC)."]}}